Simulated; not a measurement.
{"fragment": "cyclo[CCHCHCHCH]", "formula": "C5H4", "face": "Mo₃Si(110)", "about": "Part of a network of reactions for the thermal atomic layer deposition of Mo3Si on itself. The slab was cut from the crystal at rev-vdW-DF2's lattice (a = 4.891 Å), and is 6.7 Å thick, with its lowest 44% of atoms held and Si outermost. In rev-vdW-DF2 it had the lowest surface energy of 15 endings of 5 low-index faces that aren't polar, each in its smallest cell, at chemical potentials midway between those of the film's equilibria with its two neighbouring solids. In rev-vdW-DF2's tests of this slab with Cl, CO and an adatom, a finer k-mesh than the energies' moved an energy of adsorption by up to 0.008 eV (0.5%), a wider cell (where the site was the same) by 0.005 eV (0.3%), and more held layers by 0.05 eV (3.1%), where the percentages are of those energies' mean size.", "method": "Plane-wave PAW DFT. rev-vdW-DF2 made the structures and vibrations, from starts that learned potentials proposed, and r²SCAN+rVV10, optB88-vdW and RPBE are single points on those structures. optB88-vdW is close kin to rev-vdW-DF2, so their agreement shows little, and RPBE has no dispersion, so it binds large fragments too weakly. A star marks what is adsorbed. Each fragment is alone in its cell on a clean face, where a film that grows is crowded and rough. Energies are electronic, with no zero-point energy unless they say so. The slab is Mo48Si24, with its lowest 32 atoms held, in a cell of 1.35 nm² by 22.5 Å, with a dipole correction. Its k-mesh is 2×2 shifted for structures and 3×3 shifted for energies, which are extrapolated from a Gaussian smearing of 0.2 eV. Each energy had a search for lower electronic states. rev-vdW-DF2's also tested for a magnet, and the other methods have spin only where it found one. Free molecules and solids were relaxed in rev-vdW-DF2 too, in cells and meshes of their own, and each method has one cutoff for them and the slab. Atoms count as bonded within 1.22 times the sum of their covalent radii plus 0.1 Å, and hollows of different stacking aren't told apart. Wavenumbers are with the slab held still, so by the reduced mass the stretch of a bond to one of its atoms is too low, by up to about half where that atom is much the lighter.", "search": "The learned potential PET-MAD relaxed 112 starts, which were made by docking it at random sites. It then tried 96 changes to the lowest. Another learned potential relaxed 144 more starts. DFT relaxed 2 of the proposed structures.", "known_errors": ["Against 9 binding energies of H, O and small molecules on Ru, Rh and Ir, derived from measurements, the mean absolute error was 0.33 eV (29% of the mean size) in rev-vdW-DF2, 0.49 (43%) in r²SCAN+rVV10, 0.33 (29%) in optB88-vdW and 0.29 (25%) in RPBE. In rev-vdW-DF2, all of them were too strong. RPBE's error is mostly that of NH₃ and two alkanes, which it binds too weakly or not at all. In rev-vdW-DF2, 7 differences between them of over 0.2 eV (0.61 on average) were 25% off, and 100% had the right sign. So rev-vdW-DF2 missed our pass mark (0.2 eV and 25%, with differences under 50% off and 85% right in sign). Trends between faces are barely tested. No measured case had a halogen, a precursor or a large ligand, or was on Mo or a compound.", "A random 75 early fragments were searched again, about three times as hard and from another seed. In rev-vdW-DF2 that found a state over 0.1 eV lower (3% of a mean formation energy) in 6 of them, by at most 0.8 eV. The larger ones among them had had about 50 to 65 starts on PET-MAD, where later ones have 112."], "first_starts_that_became_something_else_on_PET-MAD": {"cyclo[CCHCCHCH]* + H*": 1, "cyclo[CCCHCHCH]* + H*": 1}, "formation_energy_eV": {"reaction": "5 CH4(g) → cyclo[CCHCHCHCH]* + 8 H2(g)", "rev-vdW-DF2": 5.27, "r²SCAN+rVV10": 6.07, "optB88-vdW": 5.26, "RPBE": 6.8, "range": "1.54 eV, 26% of their mean size (0.81 eV without RPBE)", "signs": "agree"}, "in_rev-vdW-DF2": {"bonded": "C to 1 Mo and 1 Si; C to 1 Mo (×2)", "bonds_to_the_slab_Å": {"C1–Si(s)": [1.86], "C1–Mo(s)": [2.54], "C2–Mo(s)": [2.49], "C8–Mo(s)": [2.34]}, "own_bonds_Å": {"C1–C2": 1.43, "C2–H3": 1.09, "C2–C4": 1.43, "C4–H5": 1.09, "C4–C6": 1.39, "C6–H7": 1.09, "C1–C8": 1.47, "C6–C8": 1.45, "C8–H9": 1.09}, "bader_charge_e": -1.13, "bader_charges_e": {"C1": -0.82, "C2": -0.16, "H3": 0.05, "C4": -0.04, "H5": 0.04, "C6": -0.07, "H7": 0.04, "C8": -0.22, "H9": 0.05}, "work_function_eV": {"clean": 4.7, "with_it": 4.5}, "d_band_centre_of_the_bonded_atoms_when_clean_eV": -0.28, "largest_move_of_a_slab_atom_Å": 0.18, "wavenumbers_cm-1": "109 116 202 220 236 311 561 578 659 722 763 815 838 883 993 1000 1061 1087 1152 1246 1311 1354 1436 3065 3092 3109 3127", "poses_and_their_eV_above_it_on_the_structures_mesh": [["C to 1 Mo and 1 Si; C to 1 Mo (×2)", 0.0], ["C to 1 Mo and 1 Si; C to 1 Mo (×4)", 0.24]], "structure_Å": "C1 0.00 0.00 1.38; C2 1.17 -0.61 1.93; H3 2.15 -0.12 1.99; C4 0.76 -1.76 2.68; H5 1.44 -2.43 3.21; C6 -0.61 -1.90 2.58; H7 -1.21 -2.66 3.08; C8 -1.15 -0.82 1.78; H9 -2.09 -0.34 2.07; Mo(s) 1.43 -0.88 -0.54; Si(s) -0.15 1.26 0.02; Mo(s) -1.68 -1.16 -0.47"}, "run_times": ["a search for a fragment's poses with the learned potential PET-MAD (81 atoms): 539 s on 16 vCPUs (AMD EPYC).", "relaxations with a learned potential, and not DFT (81 atoms): 33 s on one shared H100.", "rev-vdW-DF2 relaxation of a slab, 3 runs (72 to 81 atoms): 31 to 324 s each on 16 vCPUs (AMD EPYC, Intel Xeon).", "rev-vdW-DF2 single point on a slab, with a search for lower electronic states, 3 runs (72 to 81 atoms): 19 to 537 s each on 16 vCPUs (AMD EPYC, Intel Xeon).", "r²SCAN+rVV10 single point on a slab, with a search for lower electronic states, 2 runs (72 to 81 atoms): 95 to 789 s each on 16 vCPUs (AMD EPYC, Intel Xeon).", "optB88-vdW single point on a slab, with a search for lower electronic states, 2 runs (72 to 81 atoms): 30 to 58 s each on 16 vCPUs (AMD EPYC).", "RPBE single point on a slab, with a search for lower electronic states, 2 runs (72 to 81 atoms): 39 to 43 s each on 16 vCPUs (AMD EPYC).", "rev-vdW-DF2 force constants of an adsorbate by finite differences in the DFT code, 2 runs (81 atoms): 372 to 378 s each on 16 vCPUs (AMD EPYC)."]}